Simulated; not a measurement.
{"formula": "Ni2AgIn2", "space_group": "P4/mbm", "property": "plasma frequency and Fermi velocity", "method": {"name": "r²SCAN", "program": "The DFT code and BoltzTraP2 26.3.1", "known_error": "In our tests on 28 metals, its plasma frequencies missed the measured ones by 13% in the median and were mostly too high, most of all in the magnets Fe and FeSn, at 1.7 and 2.6 times the measured."}, "notes": ["BoltzTraP2 interpolated the bands from 330 irreducible k-points. The sums over the Fermi surface are at 300 K, without spin–orbit coupling. The plasma frequency is Drude's, unscreened. All electrons are taken to have one mean free path λ, which isn't calculated. Correlations that make electrons heavier are left out."], "values": {"plasma_frequency_eV": 5.04, "rms_fermi_velocity_1e5_m_per_s": 6.07, "resistivity_times_mean_free_path_1e-16_ohm_m2": 12.5, "lowest_plasma_frequency_eV": 4.6, "highest_plasma_frequency_eV": 5.82, "resistivity_times_mean_free_path_along_best_axis_1e-16_ohm_m2": 8.45, "resistivity_times_mean_free_path_along_worst_axis_1e-16_ohm_m2": 16.4}, "structure": {"cell": {"a": 7.17, "c": 3.105}, "sites": [["Ni", "4g", 0.1281, 0.6281, 0], ["Ag", "2a", 0, 0, 0], ["In", "4h", 0.3322, 0.8322, 0.5]], "relaxed_in": "r²SCAN", "starting_structure": "a calculated one from the Alexandria database"}, "ground_state": {"method": "r²SCAN", "program": "dft", "energy_above_hull_meV_per_atom": 105, "magnetic_order": "none"}, "notes_on_the_results": {"notes": ["The plasma frequency is 4.60 eV in the ab plane and 5.82 along c, with a root mean square of 5.04. On their own k-mesh, these sums have 0.42 states per eV and atom at the Fermi level.", "The resistivity times λ is 16.4 × 10⁻¹⁶ Ω m² in the ab plane and 8.45 along c, with a harmonic mean of 12.5."]}, "run_times": {"this_property": ["r²SCAN single point with band energies (10 atoms, 288 k-points, bands at 60 k-points): 24 s on 4 vCPUs (Intel Xeon).", "r²SCAN single point with band energies, 4 runs (10 atoms, 288 k-points): from 9 s (bands at 140 k-points) to 33 s (bands at 320 k-points) on 16 vCPUs, summing to 62 s.", "BoltzTraP2, band interpolation and Boltzmann transport, 3 runs (10 atoms): from 6 s (6 bands, 60 irreducible k-points) to 7 s (7 bands, 330 irreducible k-points) on 4 vCPUs (AMD EPYC), summing to 19 s.", "Together these used 19 vCPU-minutes."]}}